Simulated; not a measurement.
{"formula": "Hf3Rh2Zn3", "space_group": "P-62m", "property": "Bader charges", "method": {"name": "r²SCAN, with Bader's analysis of the density", "program": "our DFT code", "known_error": "In our tests on over 100 crystals, our DFT code's and VASP's mean charges of an element differed by 0.01 e in the median, and by about 0.3 e at most, in perchlorates, where our DFT code's match a calculation with all the electrons."}, "notes": ["A Bader charge is not an oxidation state: in a salt it's usually smaller, and in an alloy it also counts how the atoms share the space.", "Our own script averages the atoms' charges, and gives any maximum of the density on a bond between two like atoms of a non-metal or metalloid to those atoms.", "Electrons between the atoms, as in an electride, count as an atom's unless the density has a maximum there.", "The values leave out spin–orbit coupling."], "values": {"mean_charges_e": {"Hf": 1.58, "Rh": -1.73, "Zn": -0.42}, "mean_basin_volumes_Å3": {"Hf": 14.3, "Rh": 21.1, "Zn": 18.2}}, "structure": {"cell": {"a": 6.993, "c": 3.303}, "sites": [["Hf", "3f", 0.4156, 0, 0], ["Rh", "2d", "1/3", "2/3", 0.5], ["Zn", "3g", 0.7765, 0, 0.5]], "relaxed_in": "r²SCAN", "starting_structure": "a calculated one from the Alexandria database"}, "ground_state": {"method": "r²SCAN", "program": "our DFT code", "energy_above_hull_meV_per_atom": 85, "magnetic_order": "none"}, "run_times": {"this_property": ["Our DFT code, r²SCAN single point with Bader charges (8 atoms, 735 k-points): 61 s on 4 vCPUs (Intel Xeon)."]}}